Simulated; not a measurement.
{"formula": "TbInO3", "space_group": "P6_3cm", "property": "a U for most anions' p and metals' d shells, and the gap", "method": {"name": "ACBN0, starting from the crystal as relaxed in r²SCAN", "program": "Octopus 16.4; Quantum ESPRESSO 7.5", "run_in": "PBEsol+U by ACBN0", "as_run": ["Octopus calculated a U, less its J, for each shell below, from its own orbitals and occupations by ACBN0, self-consistently in PBEsol, without spin or spin–orbit coupling and with no atom moved."], "by_quantity": ["band gap: PBEsol with ACBN0's U's"], "in_general": "ACBN0 gives most anions' p shells and most metals' filled or filling d shells a U, from their Hartree–Fock energy, self-consistently in PBEsol without spin–orbit coupling. Its orbitals aren't orthogonalised, which can change gaps by 1 eV. A magnet starts from its ground state's order, and its orbitals' states aren't searched. On 67 crystals, four magnetic, our tests missed measured gaps by 0.5 eV on average, and by up to 2.4. Octopus calculates the U's and the bands, and Quantum ESPRESSO checks the gap with the same U's. Our own scripts read the gaps from them.", "caveats": ["Our PAW files hold the 4f electrons of Tb in the core, as those of a trivalent ion, so its 4f moments and levels are left out unless a method treats that shell by name."]}, "notes": ["Octopus calculated a U, less its J, for each shell below, from its own orbitals and occupations by ACBN0, self-consistently in PBEsol, without spin or spin–orbit coupling and with no atom moved.", "The band edges were sought on the k-mesh, and at the ground state's own edges and nearest valleys.", "The 4f electrons of Tb are held in the core, so their levels are left out of the gap.", "The pseudopotential of Tb was made with PBE."], "structure": {"cell": {"a": 6.312, "c": 12.279}, "sites": [["Tb", "2a", 0, 0, 0], ["Tb", "4b", "1/3", "2/3", 0.0374], ["In", "6c", 0.3335, 0, 0.2712], ["O", "2a", 0, 0, 0.3027], ["O", "4b", "1/3", "2/3", 0.2429], ["O", "6c", 0.3053, 0, 0.1004], ["O", "6c", 0.3626, 0, 0.4402]], "relaxed_in": "r²SCAN", "starting_structure": "a measured one from the Crystallography Open Database"}, "values": {"band_gap_by_ACBN0_in_eV": 4.26, "mean_U_of_the_most_electronegative_anion's_p_shell_by_ACBN0_in_eV": 8.5}, "notes_on_the_results": {"notes": ["Hubbard U: In 4d 11.95, O1 2p 8.83, O2 2p 8.88, O3 2p 8.17 and O4 2p 8.33 eV. No other shell gets one. A state counts towards a U by its share on that shell, so the U is smaller, often by half, where the shell's band mixes with another.", "Band gap: those U's give 4.26 eV (Quantum ESPRESSO, which checks it, gives 4.32 eV). It is indirect, and the least direct one is 4.51 eV. In plain PBEsol, on the same structure, the gap is 2.07 eV."]}, "run_times": {"this_calculation": ["Octopus, PBEsol ACBN0 self-consistent DFT+U ground state with a second run without U (30 atoms, 32 k-points, 38×38×72 real-space grid): 3.3 h on 32 vCPUs (Intel Xeon)."]}}